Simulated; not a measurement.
{"formula": "PtIn6Ge2O9", "space_group": "Fm-3m", "property": "elastic stiffness", "method": {"name": "r²SCAN, from the stresses under strains of about 1% with the atoms relaxed, at 0 K", "program": "dft", "known_error": "In our tests of r²SCAN on semiconductors and insulators without moments, the bulk modulus was typically 6% from the measured one (167 crystals), and the shear modulus 4%, mostly too high (57)."}, "notes": ["The constants are the independent ones, in Voigt's notation.", "The first three moduli are a polycrystal's, as Hill's means of Reuss's and Voigt's bounds, and they give the sound speeds and the Debye temperature. The hydrostatic bulk modulus is a single crystal's, in the limit of zero pressure. The minimum conductivity is Cahill's estimate of what vibrations alone would carry in the same solid fully disordered, at high temperature, and isn't the crystal's.", "An elastically stable crystal can still have unstable vibrations.", "The values leave out spin–orbit coupling.", "The remaining notes are on the crystal's structure and ground state.", "The gap of an oxide of Zn, Cd, In or tetravalent Sn in r²SCAN is often half the real one."], "structure": {"cell": {"a": 10.1}, "sites": [["Pt", "4a", 0, 0, 0], ["In", "24e", 0.2615, 0, 0], ["Ge", "8c", 0.25, 0.25, 0.25], ["O", "4b", 0.5, 0.5, 0.5], ["O", "32f", 0.3504, 0.3504, 0.3504]], "relaxed_in": "r²SCAN", "starting_structure": "a measured one from the Crystallography Open Database"}, "values": {"bulk_modulus_GPa": 140, "shear_modulus_GPa": 56.4, "young_modulus_GPa": 149, "poisson_ratio": 0.32, "elastically_stable": true, "elastic_constants_GPa": {"C11": 192, "C12": 114, "C44": 72.2}, "density_g_per_cm3": 7.56, "hydrostatic_bulk_modulus_GPa": 140, "bulk_modulus_bounds_GPa": [140, 140], "shear_modulus_bounds_GPa": [53.9, 59.0], "universal_anisotropy_index": 0.47, "bulk_over_shear_modulus": 2.48, "young_moduli_along_x_y_z_GPa": [107, 107, 107], "linear_compressibilities_along_x_y_z_per_TPa": [2.38, 2.38, 2.38], "longitudinal_sound_speed_km_per_s": 5.33, "transverse_sound_speed_km_per_s": 2.73, "mean_sound_speed_km_per_s": 3.06, "debye_temperature_K": 375, "minimum_lattice_thermal_conductivity_W_per_m_K": 1.0}, "ground_state": {"method": "r²SCAN", "program": "dft", "energy_above_hull_meV_per_atom": 0, "magnetic_order": "none"}, "run_times": {"this_property": ["r²SCAN relaxation in a fixed cell for the elastic constants, 2 runs (18 atoms, 4×4×4 k-mesh, 5 steps): 13 to 14 s each on 16 vCPUs (AMD EPYC)."]}}